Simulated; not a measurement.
{"property": "binding of a point defect to a dislocation", "host": "ZnO", "host_structure": "wurtzite", "dislocation": "threading screw (c-type) dislocation", "burgers_vector": "[0001], 5.21 Å long", "line": "[0001]", "form": "a bonding from a further search", "defect": "Ga in place of Zn", "series": ["Substitutes for Zn, and its vacancy, at the threading screw (c-type) dislocation in ZnO, by defect", "Ga in place of Zn at the dislocations of ZnO, by dislocation"], "definition": "The defect's energy in the perfect crystal less that at its best place found at the core, each over the same cell without it, so that a positive value means attraction. The defect is defined by the atoms added and removed, and may take any shape. The main value has the Fermi level at the middle of each method's own gap, and on each side the charge that HSE06 makes stable there, among those found. The cores' own bands keep their filling.", "cell": "A periodic cell of 672 atoms, 10.4 Å long along the line, has two straight dislocations of opposite sign. Each lies 19 Å from the nearest other, and the cell was strained to cancel its mean stress, except along the line. One dislocation takes the defect.", "method": "Plane-wave PAW DFT in our DFT code, at 0 K, with no vibrations or spin–orbit coupling. Every run has a cutoff of 330 eV (the middle of its fade, and below the program's default for many elements) and Gaussian smearing of 0.01 eV. r²SCAN relaxed the structures, at its own lattice. The values in HSE06 and a dielectric-dependent r²SCAN hybrid (23.0% exact exchange, which is 1/ε∞ in r²SCAN) are single points on those. Each supercell's energy follows our DFT code's search for lower electronic states, magnetic ones included. The reference is a perfect supercell of 672 atoms with the same length along the line. Forces are under 0.02 eV/Å, at the k-point (¼, ¼, ¼). Charged cells have Kumagai and Oba's correction, with r²SCAN's static permittivity (a mean of 9.1), and the two cells are aligned by the potential at the atoms farthest from the cores. A charge counts only where our own test finds its carriers bound to the defect, and not spread through the cell or along a core. A carrier that only a hybrid's own relaxation would trap is missed.", "search": "At the core the learned potential PET-MAD made 62 relaxations, from unlike sites and from random leaps. At each charge of the main search another learned potential relaxed 42 starts. DFT relaxed 11 structures: the lowest of those and some sites picked for their strain or bonding, and at other charges its own lowest and some with a bond opened. The perfect crystal was searched likewise, with 3 in DFT.", "known_errors": "This kind of calculation missed its small check against measurements. In Si, r²SCAN binds neutral O 44% and neutral B 90% more strongly than measured, and neutral Au 53% more weakly, though measurements average over sites. A weaker check of sites, mostly against images of nitride alloys, passed with 9 of 10: in eight cases in GaN, AlN and diamond (four from one experiment) r²SCAN puts the solute on the observed side of the core, as its size alone would, and in GaN it picks the dislocation that gathers more Al, but not the one that gathers more Mg. Binding energies in other hosts, and the charge levels, are unchecked. In 15 repeats, a cell with 1.8 times the atoms changed r²SCAN's binding by 0.025 eV (3%) on average, and by up to 0.08 eV (20%) for a charged dopant in GaAs. In 5, a longer line changed it by 0.016 eV (1%) on average. In 29 random cases, two searches from different seeds, one twice as wide and neither with exchanges of atoms, gave main values within 0.05 eV in 25. For a vacancy and an interstitial in SiC they differed by 0.6 and 0.7 eV (19 and 66%). In 6 cases the energy at some charge differed by over 0.1 eV, so the other charges and the levels are less sure. On 67 bindings in 14 semiconductors, r²SCAN in VASP differed by 0.024 eV (2%) on average, and at most by 0.18 eV (43%), for Cu in InP. That leaves out five in which VASP ended in another spin state, and those in which it gave no value. In 58 tests of r²SCAN, PBEsol and RPBE on small cells, these settings gave forces within 0.5% of those at 600 eV with the default cores.", "charge": {"at_the_core": 1, "in_the_perfect_crystal": 1}, "binding_energy_eV": {"r²SCAN": 0.17, "HSE06": 0.23, "dielectric-dependent r²SCAN hybrid": 0.32}, "agreement": "All find attraction. They span 0.15 eV, or 62% of their mean size.", "by_charge": {"+1": {"r²SCAN at the core": "4 O at 1.83–1.91 Å, 0.0 μB", "r²SCAN in the perfect crystal": "4 O at 1.87 Å, 0.0 μB", "binding_eV": {"r²SCAN": 0.17, "HSE06": 0.23}}, "0": {"r²SCAN at the core": "leaves electrons in a band", "r²SCAN in the perfect crystal": "leaves electrons in a band"}, "−1": {"r²SCAN at the core": "leaves electrons in a band", "r²SCAN in the perfect crystal": "leaves electrons in a band"}}, "charge_levels": {"about": "Transitions between the charges that count, in eV above the perfect crystal's valence edge, so with no shallow, hydrogen-like ones. HSE06 has only the charges that r²SCAN makes stable, or nearly so, in or near its gap, at the core or in the crystal. The core's are given only within the window in which the clean core stays neutral, as judged by the clean array's bands and by opening or forming a bond to trap two carriers, with like trials of one. Here it's narrowed by a deeper trap, which separate runs found by relaxing a guest's charged form without the guest.", "r²SCAN": {"crystal's_gap": 1.26, "in_the_perfect_crystal": "none found", "window": [0.1, 1.17], "at_the_core": "none found", "binding_eV_with_the_Fermi_level_at_the_window's_ends": [0.17, 0.17]}, "HSE06": {"crystal's_gap": 2.54, "in_the_perfect_crystal": "none found", "window": [0.81, 2.42], "at_the_core": "none found", "binding_eV_with_the_Fermi_level_at_the_window's_ends": [0.23, 0.23]}}, "by_place": {"about": "r²SCAN's binding at each unlike place that it relaxed, with the charge +1 there and in the perfect crystal.", "columns": ["x from the core's middle (Å)", "y", "the clean site's volume (% over the crystal's)", "nearest atoms", "binding (eV)"], "rows": [[-1.7, -1.9, -4.2, "4 O at 1.83–1.91 Å", 0.17], [-1.6, -3.7, -0.4, "4 O at 1.84–1.89 Å", 0.13], [1.7, 3.9, -4.9, "4 O at 1.84–1.87 Å", 0.08], [-1.9, 2.1, -9.1, "4 O at 1.83–1.85 Å", 0.05], [9.7, 10.3, 0.0, "4 O at 1.86–1.87 Å", 0.03, "between the dislocations"], [0.1, -1.1, 8.8, "4 O at 1.82–1.95 Å", -0.08]]}, "structures_in_r²SCAN": {"about": "Of the main states. Atoms are given in Å from the guest, with z along the line, and at the core y normal to {1-100}. The crystal's nearest neighbours are 1.97 Å apart. A Löwdin charge depends on its basis, and suits only a comparison of the two places.", "clean_core": {"period_ang": 10.42, "in_10.42_ang_of_line": {"rings_of_3_4_5_or_7_atoms": {"4": 4}, "atoms_without_their_four_usual_neighbours": {"O bonded to 3 Zn": 2, "Zn bonded to 3 O": 2}}, "shortest_and_longest_bonds_ang": {"Zn–O": [1.87, 2.15]}, "least_and_greatest_bond_angle_deg": [79, 162]}, "at_the_core": {"ang_from_the_core's_middle": 2.6, "clean_site's_Voronoi_volume_percent_over_the_crystal's": -4.2, "clean_site's_neighbours": {"O": 4}, "electron's_potential_energy_at_the_clean_site_over_the_far_atoms'_eV": -0.09, "nearest_atoms": "4 O at 1.83–1.91 Å", "ang_off_its_site": 0.03, "host_atoms_that_moved_over_0.3_bonds": 0, "Lowdin_charge_e": 0.87, "moment_added_to_the_cell_muB": 0.0, "charge_correction_eV": 0.05, "atoms": ["Ga 0.00 0.00 0.00", "O 1.51 0.81 -0.65", "O 0.11 -0.01 1.83", "O 0.11 -1.84 -0.32", "O -1.45 0.82 -0.93", "Zn -1.47 1.07 2.22", "Zn -0.02 -2.00 -2.31", "Zn 1.68 0.40 -2.52", "O -0.12 -0.22 -3.07", "Zn 1.30 2.66 -0.98", "Zn -3.18 0.07 -0.28", "Zn -1.61 -2.76 0.20", "Zn 1.65 -2.72 0.69", "Zn 0.08 -1.69 2.88", "O -1.65 2.72 1.05", "Zn -1.55 2.82 -0.92", "O -3.08 0.04 1.69"]}, "in_the_perfect_crystal": {"nearest_atoms": "4 O at 1.87 Å", "ang_off_its_site": 0.03, "host_atoms_that_moved_over_0.3_bonds": 0, "Lowdin_charge_e": 0.91, "moment_added_to_the_cell_muB": 0.0, "charge_correction_eV": 0.06, "atoms": ["Ga 0.00 0.00 0.00", "O -1.53 -0.88 -0.60", "O 0.00 1.77 -0.60", "O 1.53 -0.88 -0.60", "O 0.00 0.00 1.87", "O 0.00 0.00 -3.21", "Zn -1.64 -0.95 2.62", "Zn 0.00 1.89 2.62", "Zn 1.64 -0.95 2.62", "Zn 1.63 -0.94 -2.63", "Zn -1.63 -0.94 -2.63", "Zn 0.00 1.88 -2.63", "Zn -1.64 2.82 0.00", "Zn -3.26 0.01 0.00", "Zn 1.62 -2.83 0.00", "Zn 1.64 2.82 0.00", "Zn 3.26 0.01 0.00", "Zn -1.62 -2.83 0.00"]}}, "run_times": ["r²SCAN relaxation of the host alone in the dipole's cell, with a search for lower electronic states, in our DFT code (672 atoms): 1,068 s on 32 vCPUs (AMD EPYC).", "a search of a defect's sites and shapes, with the learned potential PET-MAD, 2 runs (672 atoms): 197 to 330 s each on 16 vCPUs (AMD EPYC, Intel Xeon).", "r²SCAN relaxation of the defect in the dipole's cell, with a search for lower electronic states, in our DFT code, 11 runs (672 atoms): 38 to 49 s each on one H100.", "relaxations with a learned potential, and not DFT, 6 runs (672 atoms): 4 to 13 s each on one shared H100.", "HSE06 single point of the defect in the dipole's cell, with a search for lower electronic states, in our DFT code (672 atoms): 84 s on one H100.", "HSE06 single point of the host alone in the dipole's cell, with a search for lower electronic states, in our DFT code (672 atoms): 81 s on one H200.", "r²SCAN relaxation of carriers that the clean core traps, in the dipole's cell, with a search for lower electronic states, in our DFT code, 2 runs (672 atoms): 901 to 4,729 s each on 32 vCPUs (AMD EPYC).", "r²SCAN relaxation of carriers that the clean core traps, in the dipole's cell, with a search for lower electronic states, in our DFT code, 7 runs (672 atoms): 38 to 135 s each on one H100.", "r²SCAN relaxation of the host after the guest has left, in the dipole's cell, with a search for lower electronic states, in our DFT code (672 atoms): 42 s on one H100.", "HSE06 single point of carriers that the clean core traps, in the dipole's cell, with a search for lower electronic states, in our DFT code (672 atoms): 85 s on one H100.", "dielectric-dependent r²SCAN hybrid single point of the defect in the dipole's cell, with a search for lower electronic states, in our DFT code (672 atoms): 111 s on one H100.", "dielectric-dependent r²SCAN hybrid single point of the host alone in the dipole's cell, with a search for lower electronic states, in our DFT code (672 atoms): 113 s on one H100.", "r²SCAN relaxation of the host alone in the perfect supercell, with a search for lower electronic states, in our DFT code (672 atoms): 620 s on 32 vCPUs (AMD EPYC).", "r²SCAN relaxation of the defect in the perfect supercell, with a search for lower electronic states, in our DFT code, 3 runs (672 atoms): 37 to 46 s each on one H100.", "HSE06 single point of the defect in the perfect supercell, with a search for lower electronic states, in our DFT code (672 atoms): 84 s on one H100.", "HSE06 single point of the host alone in the perfect supercell, with a search for lower electronic states, in our DFT code (672 atoms): 86 s on one H200.", "dielectric-dependent r²SCAN hybrid single point of the defect in the perfect supercell, with a search for lower electronic states, in our DFT code (672 atoms): 110 s on one H100.", "dielectric-dependent r²SCAN hybrid single point of the host alone in the perfect supercell, with a search for lower electronic states, in our DFT code (672 atoms): 106 s on one H200."]}